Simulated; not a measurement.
{"formula": "Mn", "space_group": "Im-3m", "property": "magnetocrystalline anisotropy and orbital moments", "method": {"name": "r²SCAN with spin–orbit coupling, by second variation with a local stand-in for r²SCAN's exchange–correlation kernel in the spins' response", "program": "dft", "known_error": "On 20 ferromagnetic metals in our tests, given their measured structures and orders, it had the measured easy direction for 15 and the anisotropy constant within a factor of two for 10, but another order can reverse its sign."}, "notes": ["These values belong to the calculated collinear order, which may well not be the real one, and another order would have others.", "In the calculated order, spins are opposed in all of the Mn–Mn pairs at 2.69 Å and in none at 3.10 Å. The real crystal's pattern can be another.", "The finest k-mesh has 2,352 points, with 106 empty bands and a smearing of 0.1 eV.", "The anisotropy is for 0 K, and includes the dipolar energy.", "The remaining notes are on the crystal's structure and ground state.", "r²SCAN can give a metal moments that are too large, or that the real one lacks, and can choose the wrong order.", "r²SCAN's large moments on Mn made several metals' volumes over 5% too large in our tests."], "structure": {"cell": {"a": 3.103}, "sites": [["Mn", "2a", 0, 0, 0]], "relaxed_in": "r²SCAN", "starting_structure": "a calculated one from the Alexandria database"}, "values": {"anisotropy_constant_MJ_per_m3": 0.005, "anisotropy_energy_meV_per_magnetic_atom": 0.0005, "easy_axis": "a", "hard_axis": "[0 1 −1]", "direction_is_clear_of_the_k_point_error": false}, "ground_state": {"method": "r²SCAN", "program": "dft", "energy_above_hull_meV_per_atom": 0, "magnetic_order": "antiferromagnetic"}, "notes_on_the_results": {"notes": ["Spin–orbit coupling is added to the collinear state by second variation. In r²SCAN the spin moments within atomic spheres are Mn ±3.84 μB.", "The easiest direction comes out as a. Spins along [011] cost 0.0005 meV per magnetic atom more, and along [0 1 −1], the hardest, 0.0008. The barrier between the first two is K = 0.005 MJ/m³, to within about 0.044 from the k-points and their smearing. K is too near its error, so which direction is easier isn't settled.", "In meV per magnetic atom, the energy along [011] less that along a is made of +0.0004 from spin–orbit coupling in second variation and +0.0001 from the dipolar fields of every atom's moment (without a sample's shape). Half the change in each element's spin–orbit energy is Mn +0.0004. That would add up to the first part if second order were exact.", "Orbital moments within atomic spheres are all under 0.002 μB.", "The remaining notes are on the crystal's structure and ground state.", "The crystal's relaxation began in space group P6_3/mmc with 6 atoms in the primitive cell, and didn't keep that symmetry, though it ended within 0.03 Å of some that it had lacked."]}, "run_times": {"this_property": ["r²SCAN single point with force-theorem magnetic anisotropy, 2 runs (12 atoms, 294 k-points, spin-polarised): 71 s and 2.6 min (2,352-point k-mesh for the non-self-consistent bands) on 16 vCPUs (AMD EPYC).", "pymatgen, Ewald sums of magnetic dipoles: 2 s on 4 vCPUs (AMD EPYC).", "Together these used 60 vCPU-minutes."]}}